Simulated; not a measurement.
{"formula": "Sr3Ni4Ge4", "space_group": "Immm", "property": "surface energy and work function", "of": {"face": "(1 0 0)", "termination": "Sr3Ni4Ge4, with Sr3Ni4Ge4 at 2.08 Å beneath it as cut"}, "method": {"name": "r²SCAN on a slab", "program": "dft", "known_error": "In our r²SCAN tests, work functions were 0.2 eV too low on average and up to 0.7 (37 faces of 16 crystals), and five elements' mean surface energies within 21% of measurement; compounds' are untested."}, "notes": ["The slab has no spin, so any moment that Ni would take up at the face is left out.", "The surface stress is rough: in our test on one face of a metal, it went from 0.8 to 1.9 N/m with the mesh and the thickness.", "The slab is bare and stoichiometric. A learned potential (PET-OMat) chose its cut and starting positions, from which r²SCAN relaxed it. A reconstruction may have been missed, and no other thickness was tried."], "values": {"surface_energy_J_per_m2": 1.08, "work_function_eV": 3.38, "tensile_surface_stress_averaged_over_directions_N_per_m": 0.8, "outer_atoms_move_out_from_slab_middle_A": {"Ge": {"least": -0.08, "greatest": 0.08}, "Ni": -0.27, "Sr": {"least": -0.01, "greatest": 0.14}}}, "structure": {"cell": {"a": 4.161, "b": 4.38, "c": 23.873}, "sites": [["Sr", "2a", 0, 0, 0], ["Sr", "4j", 0.5, 0, 0.149], ["Ni", "4i", 0, 0, 0.2481], ["Ni", "4j", 0.5, 0, 0.3981], ["Ge", "4i", 0, 0, 0.4473], ["Ge", "4j", 0.5, 0, 0.2968]], "relaxed_in": "r²SCAN", "starting_structure": "a calculated one from the Open Quantum Materials Database", "slab": {"atoms": 55, "thickness_A": 10.4, "surface_cell": {"a": 4.38, "b": 23.87, "gamma": 90.0}}}, "ground_state": {"method": "r²SCAN", "program": "dft", "energy_above_hull_meV_per_atom": 58, "magnetic_order": "none"}, "notes_on_the_results": {"notes": ["The cut breaks 15.3 Sr–Ge (3.27 to 3.29 Å), 11.5 Sr–Ni (3.15 to 3.22 Å) and 7.7 Ni–Ge (2.38 to 2.39 Å) bonds per nm², for the two new faces together."]}, "run_times": {"this_property": ["The learned potential PET-OMat, first guess at the structure, which DFT may not use (11 atoms): 9 s on 4 vCPUs (AMD EPYC).", "The learned potential PET-OMat, screening and relaxations of candidate slabs, 3 runs (at most 112 atoms): from 48 s (1 face) to 5.1 min (15 faces) on 16 vCPUs, summing to 6.7 min.", "r²SCAN relaxation in a fixed cell, 3 runs (18 k-points, cell with vacuum): from 46 s (55 atoms, 5 steps) to 1.7 min (44 atoms, 6 steps) on 16 vCPUs, summing to 3.7 min.", "r²SCAN single point, 6 runs: from 44 s (11 atoms, 1,170 k-points) to 2.7 min (44 atoms, 39 k-points, cell with vacuum) on 16 vCPUs, summing to 11 min.", "Together these used 5.6 vCPU-hours.", "These runs were for 3 cuts of its faces together."]}}